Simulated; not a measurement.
{"formula": "Li4NiSeO6", "space_group": "C2", "property": "relaxed structure and formation energy", "method": {"name": "r²SCAN+U (U = 2.4 eV on Ni)", "program": "dft", "known_error": "On oxides and halides with a U in our tests, it missed measured formation enthalpies by 0.03 eV per atom and volumes by 1% on average. Its competing phases and elements may have used any of our builds. Put on one zero, their energies agreed within 0.13 meV per atom in nine of ten, but about one magnetic run in fifty ended in another state."}, "notes": ["A learned potential took the relaxation's first steps, and DFT finished it. No distortion of lower symmetry was looked for, except any that an order of spins or orbitals brings, so the crystal may be unstable against one.", "The hull is built from a list of measured and predicted phases of these elements, in the same method. Most of those were relaxed by a learned potential and then loosely by DFT, which in a few left the potential's cell as it was.", "The energies of the metals with a U, and of O₂, F₂ and Cl₂, each have a shift that is fitted to measured formation enthalpies.", "A label such as Li1 counts that element's sites, in the structure's order.", "The formation energy is relative to bcc Li, Ni's fitted energy, trigonal Se and O₂'s fitted energy.", "Our list of phases has no other structure of this formula, so none was compared.", "In our tests on oxides of divalent Mn or Ni, the gap in r²SCAN with a U was mostly too narrow, by up to 1.8 eV.", "r²SCAN+U can choose the wrong magnetic order, or give one to a crystal that really has none."], "caution": "Some of these results are doubtful; see the notes after them.", "structure": {"cell": {"a": 5.028, "b": 8.695, "c": 5.001, "beta": 110.12}, "sites": [["Li", "2a", 0, 0, 0], ["Li", "2a", 0, 0.3336, 0], ["Li", "2a", 0, 0.6549, 0], ["Li", "2b", 0, 0.1638, 0.5], ["Ni", "2b", 0, 0.8296, 0.5], ["Se", "2b", 0, 0.4963, 0.5], ["O", "4c", 0.2189, 0.6457, 0.7275], ["O", "4c", 0.2216, 0.4948, 0.2829], ["O", "4c", 0.2263, 0.3503, 0.727]], "relaxed_in": "r²SCAN+U (U = 2.4 eV on Ni)", "before_relaxation": {"source": "a calculated one from the Open Quantum Materials Database", "space_group": "C2", "cell": {"a": 5.014, "b": 8.645, "c": 4.992, "beta": 110.27}, "sites": [["Li", "2a", 0, 0, 0], ["Li", "2a", 0, 0.329, 0], ["Li", "2a", 0, 0.6593, 0], ["Li", "2b", 0, 0.1633, 0.5], ["Ni", "2b", 0, 0.8296, 0.5], ["Se", "2b", 0, 0.4959, 0.5], ["O", "4c", 0.2219, 0.648, 0.7302], ["O", "4c", 0.2238, 0.4942, 0.2805], ["O", "4c", 0.2304, 0.3478, 0.73]]}}, "values": {"formation_energy_eV_per_atom": -1.719, "energy_above_hull_meV_per_atom": 0, "band_gap_eV": 2.68, "gap_is_direct": false, "least_direct_gap_eV": 2.75, "density_g_per_cm3": 4.23, "volume_Å3_per_atom": 8.55, "magnetic_order": "ferromagnetic", "kind_of_order_is_decided_in_this_method": false, "net_moment_μB_per_formula_unit": 2.0, "dimensions_of_bonding": 3, "is_polar": true, "nearest_neighbours_Å": {"Se–O": 1.8, "Li–O": 2.02, "Ni–O": 2.04}, "neighbours": {"Li1 and Li3": "6 O (4 at 2.02 to 2.04 and 2 at 2.31 Å) [LiO₆ octahedron, uneven bonds, angles 78 to 103°]", "Li2": "6 O (2 at 2.03, 2 at 2.06 and 2 at 2.28 Å) [LiO₆ octahedron, uneven bonds, angles 78 to 97°]", "Li4": "6 O (2 at 2.06, 2 at 2.08 and 2 at 2.10 Å) [LiO₆ octahedron, angles 77 to 97°]", "Ni": "6 O (2 at 2.04, 2 at 2.05 and 2 at 2.07 Å) [NiO₆ octahedron, angles 77 to 97°]", "Se": "6 O (2 at 1.80, 2 at 1.82 and 2 at 1.83 Å) [SeO₆ octahedron]", "O1, O2 and O3": "1 Se at 1.80 to 1.83 Å, 4 Li at 2.02 to 2.31 Å and 1 Ni at 2.04 to 2.07 Å"}, "shortest_distances_of_other_pairs_Å": {"Li–Li": 2.79, "Li–Ni": 2.87}, "lowest_mixture_of_other_formulas": [{"formula": "Li4SeO5", "space_group": "C2/c", "share_of_atoms": 0.833, "formation_energy_eV_per_atom": -1.805, "structure_is_from": "the Materials Project"}, {"formula": "NiO", "space_group": "Fm-3m", "share_of_atoms": 0.167, "formation_energy_eV_per_atom": -1.234, "structure_is_from": "the Materials Project"}], "energy_above_that_mixture_meV_per_atom": -9}, "notes_on_the_results": {"notes": ["Another state ties with parallel spins, which are shown by convention.", "The lowest orders that were compared lie within 1 meV per magnetic atom of each other, so in this method the crystal would order only below about 10 K, if at all, unless other pairs of spins couple more strongly.", "Through their 6 O, Li1 to Li3 each share edges with 8 Li, 2 Ni and 2 Se, and corners with 2 Li (Li–O–Li 166 to 169°), 2 Ni and 2 Se. Through its 6 O, Li4 shares edges with 6 Li, 3 Ni and 3 Se, and corners with 6 Li (Li–O–Li 166 to 169°). Through its 6 O, Ni shares edges with 9 Li and 3 Se, and corners with 6 Li. Through its 6 O, Se shares edges with 9 Li and 3 Ni, and corners with 6 Li.", "The relaxed crystal is itself among the listed phases, one from OQMD.", "The magnetic order is undecided, since the lowest states are too close to rank with confidence.", "Occupations of the d shells' natural orbitals, out of 1 for each spin, with U = 2.4 eV on Ni: Ni, majority 1.00 × 4, 0.99 and minority 0.99 × 3, 0.16 × 2.", "The band gap is indirect, from a point near k = (0.44, 0, −0.56) to Γ. Both edges of the gap belong to the majority spin. The least direct gap within one spin lies at Γ. Here k is in the reciprocal axes of the conventional cell."]}, "run_times": {"relaxation_and_ground_state": ["The learned potential PET-OMat, first guess at the structure, which DFT may not use (12 atoms): 8 s on 4 vCPUs (AMD EPYC).", "r²SCAN+U single point, 6 runs: from 6 s (12 atoms, 4×4×4 k-mesh, light settings) to 29 s (12 atoms, 100 k-points, spin-polarised) on 4 vCPUs (Intel Xeon), summing to 84 s.", "r²SCAN+U single point, 5 runs (spin-polarised): from 3 s (24 atoms, 32 k-points, light settings) to 56 s (24 atoms, 256 k-points) on 16 vCPUs, summing to 1.7 min.", "r²SCAN+U relaxation (12 atoms, 100 k-points, spin-polarised, 6 steps): 12 s on 16 vCPUs (Intel Xeon).", "r²SCAN+U single point with band energies, 4 runs (12 atoms, 8×8×8 k-mesh, spin-polarised): from 8 s (bands at 20 k-points) to 40 s (bands at 150 k-points) on 16 vCPUs, summing to 1.8 min.", "Together these used 65 vCPU-minutes."]}}